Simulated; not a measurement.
{"film": "amorphous In–Ga–Zn oxide (In:Ga:Zn = 1:3:2)", "defect": "two H in an oxygen vacancy", "method": "Plane-wave PAW DFT in VASP 6.6.1, with the potentials In_d, Ga_d_GW, Zn, O and H, at 450 eV, in a periodic amorphous cell of about 72 metal atoms, made self-consistent at the one k-point (¼, ¼, ¼). Each run begins with a rough one in PBEsol, which in a charged cell gives a BRMIX warning, as it starts from neutral atoms. Every run is a single point at a structure that r²SCAN relaxed in our DFT code, in a cell that a learned potential had quenched. A defect's structure is a minimum from a search about one site. It needn't be the lowest there, nor its charge the stable one. The cell has one defect for about 100 O, and a uniform background cancels any charge. Its O are matched to the perfect film's by the least movement, which also names any vacant site, and a distance from the defect is from the nearest of that site and its H. r²SCAN and LAK are meta-GGAs, and HSE06 is a screened hybrid. A shift is a core electron's binding energy, as XPS sees it, less its element's mean in the perfect cell. An initial-state shift has no hole, and is that of the depth of r²SCAN's 1s level, for the metals too. A shift with the hole comes from the cost in total energy of taking an electron from one atom's O 1s, In 3d, Ga 2p or Zn 2p shell and out of the cell, while the valence electrons relax, without spin, and the atoms and the other core electrons are held. That cost less the 1s level's depth is set against its mean over eight O, or two atoms of that metal, drawn at random from the perfect cell, and the difference is added to the initial-state shift. A defect's cell is aligned with the perfect one on the levels of the half of the atoms that lie furthest from the defect. The atoms described are any hydroxyl's O, the nearest metal to any H on metal and, where electrons are trapped, the nearby metal or pair of metals whose spheres gain most s electrons in r²SCAN. Beside an H, those must also match the metals that hold the electrons in our DFT code. If that leaves no O or no metal, the most changed one is added, which is that within 4 Å whose 1s level the defect moves most, up or down. In, Ga and Zn count as bonded to O within 2.65, 2.35 and 2.5 Å, and to H within 2.45, 2.2 and 2.25, and H to O within 1.3.", "film's_making": "The film is modelled by 8 cubic, periodic and stoichiometric cells of 168 atoms, with no surface and no hydrogen of their own. A learned potential cooled each from a melt, at 10 K/ps from 1,900 to 700 K, at no pressure. r²SCAN relaxed the cells to zero pressure, though a cube keeps a shear stress of about 1 GPa, and aged them: it put a vacancy (neutral, and +2) or a proton at each O, or a hydride beside each metal atom, relaxed, undid that and relaxed again, and kept any form that was over 0.04 eV lower with no O–O or metal–metal bond. A wider search can still find lower ones. A sputtered or ALD film isn't made so, and its structure may differ.", "known_errors": "An initial-state shift can have the wrong sign beside a defect: in our first 450 or so defects, r²SCAN's hole added 0.4 to 1.0 eV at a hydroxyl, and took 0.3 to 1.0 eV from a metal with trapped electrons, 0.2 ± 0.1 from a hydride's metal and 0.1 ± 0.2 from an O beside a vacancy. Beside a charged defect that was alone, with no free carriers, the shifts would be roughly 0.2 eV higher for each positive charge and lower for each negative one, which can be 100% of them, and that isn't added. The few drawn atoms leave the zero of the shifts with a hole unsure by about 0.04 eV, or 8% of a shift of 0.5 eV. In five defects' cells, a cutoff of 600 eV or four k-points moved r²SCAN's shifts by at most 0.01 eV, or 2% of their mean size. Between gases, such shifts were within about 5% of those of PySCF with all electrons, though each metal had only two or three gases. No larger cell was tried, and no second code has repeated a film.", "lab_check": "Against hydroxyls' measured O 1s shifts in eight crystalline hydroxides and oxyhydroxides, r²SCAN's were 14% (0.16 eV) off on average, mostly too small, which passes our bar of 25%. LAK's and HSE06's were 12% off. In amorphous InGaZnO₄, ZnGa₂O₄ and ZnAl₂O₄, seven separations of O 1s from a metal's line, less the same in that metal's own oxide, were 92% (0.23 eV) off in r²SCAN, which misses that bar, though the sources themselves scatter by 0.1 to 0.3 eV. The shifts of metal–metal bonds in GaSe and InSe had the right sign and were 33% too small, but are too few for a test. No shift at a vacancy or a hydride was checked.", "series": "XPS shifts: pairs of H in oxygen vacancies in amorphous In–Ga–Zn oxide (In:Ga:Zn = 1:3:2)", "cell": {"name": "cell 1, site 145", "atoms_with_no_defect": "In12 Ga36 Zn24 O96", "side_Å": 12.82, "film's_density_g/cm³": 5.48}, "charge": "0", "hydrogen_is": "two H on metals", "metals_about_the_vacant_site_in_the_perfect_film": "Ga2Zn", "atoms_within_4_Å_of_the_defect_or_described_below,_by_their_numbers_in_this_cell,_xyz_in_Å": "the vacant site: -0.15 -1.30 -0.92; H 167: 0.00 0.00 0.00; H 168: 0.15 -1.86 -1.43; Ga 43: -1.29 -0.64 0.65; Ga 39: 1.38 -1.74 -0.36; Zn 52: -1.28 -2.34 -2.26; O 126: 1.12 -1.60 1.46; O 134: -2.40 -0.19 -0.80; Ga 19: -1.67 1.38 -1.52; O 78: -1.64 -2.47 0.93; In 7: 1.95 1.36 -1.22; O 143: 2.23 -3.38 -0.55; O 121: -0.72 -4.33 -2.22; O 149: 1.51 2.22 0.57; O 79: 0.03 1.67 -2.18; O 86: -1.65 0.19 2.25; O 111: 2.64 -0.57 -0.92; O 136: -1.35 -1.66 -4.04; O 105: -1.72 2.51 -0.03; Zn 56: -0.11 0.08 3.34; O 129: -2.96 -3.16 -1.60; O 160: 1.29 -3.73 -4.13; Ga 13: 0.75 -5.05 -2.94; Zn 58: -2.64 1.89 1.56; In 10: -0.08 -3.19 2.23; O 89: 3.56 -2.33 -2.91; Zn 54: 0.05 -2.63 -5.12; Zn 61: 2.62 1.79 2.04; Ga 17: -3.22 -3.33 0.38; Ga 42: 1.84 -5.07 0.14", "atoms": [{"line": "O 1s of atom 86", "is": "the most changed O within 4 Å", "neighbours_(and_how_many_O_each_metal_has)": "Ga at 1.83 Å (3 O), Zn at 1.89 Å (4 O), Zn at 2.08 Å (4 O)", "from_the_defect_Å": 2.8, "in_the_perfect_film": "Ga at 1.80 Å (4 O), Zn at 1.86 Å (4 O), Zn at 2.02 Å (4 O)", "moved_from_there_Å": 0.51, "initial-state_shift_in_r²SCAN_eV": -0.21, "of_which_the_change_from_the_perfect_film_eV": 0.22, "shift_with_the_hole_eV": {"r²SCAN": -0.26, "LAK": -0.26, "HSE06": -0.29}}, {"line": "Ga 2p of atom 43", "is": "the nearest metal to an H on metal", "neighbours": "O at 1.83, 1.88 and 1.89 Å; H at 1.58 Å; nearest metal Ga at 2.99 Å", "from_the_defect_Å": 1.58, "in_the_perfect_film": "O at 1.80, 1.85, 1.86 and 1.88 Å; nearest metal Zn at 3.00 Å", "moved_from_there_Å": 0.34, "initial-state_shift_in_r²SCAN_eV": 0.01, "of_which_the_change_from_the_perfect_film_eV": 0.11, "shift_with_the_hole_eV": {"r²SCAN": -0.19, "LAK": -0.16, "HSE06": -0.24}}, {"line": "Ga 2p of atom 39", "is": "the nearest metal to an H on metal", "neighbours": "O at 1.81, 1.85 and 1.85 Å; H at 1.64 Å; nearest metal Ga at 3.06 Å", "from_the_defect_Å": 1.64, "in_the_perfect_film": "O at 1.80, 1.82, 1.83 and 1.84 Å; nearest metal Ga at 3.04 Å", "moved_from_there_Å": 0.16, "initial-state_shift_in_r²SCAN_eV": 0.25, "of_which_the_change_from_the_perfect_film_eV": 0.46, "shift_with_the_hole_eV": {"r²SCAN": 0.0, "LAK": 0.0, "HSE06": 0.0}}], "other_atoms_within_4_Å": {"columns": "the atom (and its neighbours), its distance from the defect in Å, its initial-state shift in r²SCAN, and the change in that from the perfect film, in eV", "rows": ["Zn 52 (3 O and 1 H, was 4 O) 1.71 0.72 0.65", "O 126 (In2Ga) 2.44 0.09 -0.11", "O 134 (Ga3) 2.51 0.15 0.16", "Ga 19 (4 O) 2.64 -0.04 0.05", "O 78 (InGa2) 2.65 0.25 0.11", "In 7 (6 O) 2.68 -0.61 -0.01", "O 143 (Ga3) 2.72 0.17 -0.19", "O 121 (Ga2Zn) 2.73 0.10 -0.03", "O 149 (In2Zn) 2.74 -0.98 -0.03", "O 79 (InGa2) 2.75 -0.10 -0.02", "O 111 (InGaZn) 2.85 -0.05 0.01", "O 136 (InZn3) 3.01 0.10 0.06", "O 105 (Ga2Zn) 3.04 0.03 0.12", "Zn 56 (4 O) 3.34 0.44 0.26", "O 129 (Ga3Zn) 3.37 0.29 0.10", "O 160 (Ga2Zn) 3.48 0.42 0.00", "Ga 13 (4 O) 3.58 0.22 -0.03", "Zn 58 (4 O) 3.60 -0.43 0.26", "In 10 (5 O) 3.67 -0.04 -0.13", "O 89 (Ga3) 3.75 0.45 -0.03", "Zn 54 (4 O) 3.77 0.39 0.04", "Zn 61 (4 O) 3.77 -0.15 0.02", "Ga 17 (5 O) 3.91 0.48 0.10", "Ga 42 (4 O) 3.96 0.05 -0.06"]}, "initial-state_shifts_in_r²SCAN_of_the_cell's_95_O": {"mean_change_from_the_perfect_film_of_the_14_within_4_Å_eV": 0.03, "greatest_eV": {"here": 0.79, "at_the_same_sites_in_the_perfect_film": 0.79}, "number_over_+0.8_eV": {"here": 0, "at_the_same_sites_in_the_perfect_film": 0}}, "mean_seconds_for_one_hole_on_16_vCPUs,_with_the_last_two_starting_from_r²SCAN's_orbitals": {"the start in PBEsol": 262, "r²SCAN": 502, "LAK": 502, "HSE06": 2884}, "run_times": ["r²SCAN ground state, with core levels and field gradients, in VASP, 2 runs (168 to 169 atoms): 764 to 1,212 s each on 16 vCPUs (AMD EPYC, Intel Xeon).", "single points with a core hole in r²SCAN, then LAK, then HSE06, in VASP, 3 runs (169 atoms): 2,606 to 5,193 s each on 16 vCPUs (AMD EPYC, Intel Xeon).", "LAK ground state, with core levels and field gradients, in VASP (169 atoms): 507 s on 16 vCPUs (Intel Xeon).", "HSE06 ground state, with core levels and field gradients, in VASP (169 atoms): 1,978 s on 16 vCPUs (Intel Xeon)."]}